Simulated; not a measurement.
{"formula": "BaSn3Te4", "space_group": "Cmmm", "property": "orbital make-up of the electronic states", "method": {"name": "r²SCAN+rVV10, with Löwdin's projections of the states", "program": "our DFT code", "known_error": "In our tests on 61 crystals, our DFT code and VASP agreed within 0.05 eV on a centre and 1 point on a share nine times in ten, but another choice of orbitals often changes a share by 10 to 60% of itself, and typically moves a centre by 0.1 eV, or by 0.3 for an early metal's d and 0.7 for a metal's p."}, "notes": ["Our DFT code projects the states on free atoms' orbitals, made orthogonal by Löwdin's method, and our own script averages over energy, so counts and shares are approximate.", "A shell's centre is the mean energy of the middle 80% of its filled states, over all its element's atoms, and its marks are the means around their 10% and 90% points. Its count includes its share of the bonds, so a formally empty shell has one too.", "Energies are from the valence-band top, and states are counted down to −17 eV. A shell may have gaps between its marks, so its centre is a mean and needn't be a level. Weight in a distant band can pull a mark far out, and the centre too.", "The shares of the highest filled and the lowest empty state are means over any states that are degenerate with them. Those within 0.3 eV can differ, since a flatter band nearby can outweigh that state.", "The rest of the states lies in shells that aren't named, such as most elements' outer s, or in no orbital, as between the atoms. Most metals' empty p shells aren't projected on, so their neighbours' counts and shares take in part of that weight.", "The empty d shell of Ba is projected on for the shares, and not for the counts.", "The d shell of Ba is wide enough to take in part of the neighbours' states, so its weight in the filled states can be too high.", "These states are calculated without spin–orbit coupling, which would split Ba 5p, Sn 5p and Te 5p, and could mix or swap the make-up of the band edges.", "The remaining notes are on the crystal's structure and ground state.", "The ground state's two gaps alone don't show whether spin–orbit coupling has inverted the bands.", "With spin–orbit coupling a gap in r²SCAN+rVV10 is usually too narrow, unless the bands are inverted, so it needn't be nearer the real one than the gap without."], "caution": "The crystal's structure or ground state is in some doubt; see the notes after the results.", "structure": {"cell": {"a": 9.276, "b": 13.056, "c": 4.595}, "sites": [["Ba", "2a", 0, 0, 0], ["Sn", "2b", 0.5, 0, 0], ["Sn", "4f", 0.25, 0.25, 0.5], ["Te", "4h", 0.2671, 0, 0.5], ["Te", "4i", 0, 0.2589, 0]], "relaxed_in": "r²SCAN+rVV10", "starting_structure": "a calculated one from the Alexandria database"}, "values": {"filled_shells": {"Ba 5p": {"electrons_per_atom": 6.0, "centre_eV": -13.59, "lower_mark_eV": -13.7, "upper_mark_eV": -12.5}, "Sn 5s": {"electrons_per_atom": 1.9, "centre_eV": -6.17, "lower_mark_eV": -8.8, "upper_mark_eV": -0.9}, "Sn 5p": {"electrons_per_atom": 1.9, "centre_eV": null, "lower_mark_eV": null, "upper_mark_eV": -1.6}, "Te 5s": {"electrons_per_atom": 1.8, "centre_eV": -11.09, "lower_mark_eV": -12.0, "upper_mark_eV": -8.6}, "Te 5p": {"electrons_per_atom": 4.6, "centre_eV": -2.45, "lower_mark_eV": -5.3, "upper_mark_eV": -0.9}}, "shares_within_0.3_eV_of_the_valence_band_top_percent": {"Te 5p": 49, "Sn 5s": 30, "Sn 5p": 9, "Ba 5d": 8, "Te 5s": 1, "the rest": 2}, "shares_within_0.3_eV_of_the_conduction_band_bottom_percent": {"Sn 5p": 80, "Te 5s": 11, "Te 5p": 4, "the rest": 4}, "shares_of_the_highest_filled_state_percent": {"Te 5p": 52, "Sn 5s": 36, "Ba 5d": 11, "the rest": 1}, "shares_of_the_lowest_empty_state_percent": {"Sn 5p": 80, "Te 5s": 16, "the rest": 4}}, "ground_state": {"method": "r²SCAN+rVV10", "program": "our DFT code", "energy_above_hull_meV_per_atom": 63, "magnetic_order": "none"}, "notes_on_the_results": {"notes": ["Part of Sn 5p lies far down, among the s bands, which pull its lower mark down to −9.9 eV, and can pull its centre too, which comes out at −3.62 eV, so neither is given as a value.", "The highest energy at which Ba 5p holds most of the states is −13.35 eV, and the next band begins 1.10 eV above that.", "The remaining notes are on the crystal's structure and ground state.", "In r²SCAN+rVV10, a gap as narrow as this crystal's is often half the real one, or less."]}, "run_times": {"this_property": ["Our DFT code, r²SCAN+rVV10 single point with density of states, 2 runs (8 atoms, 112 k-points, 768-point k-mesh for the density of states): 16 to 29 s each on 16 vCPUs (AMD EPYC).", "Of these, the runs added for the analysis of the shells (methods run: r²SCAN+rVV10) used 4.3 vCPU-minutes.", "Of these, the runs added for the analysis of the band edges (methods run: r²SCAN+rVV10) used 7.7 vCPU-minutes.", "A calculation may also rest on runs that weren't added for it."]}}